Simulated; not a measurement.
{"formula": "C4H7KO6", "space_group": "Cc", "property": "second-order optical susceptibility", "method": {"name": "r²SCAN perturbation theory to third order, for the electrons at low frequency with the ions held, on the structure from r²SCAN+rVV10", "program": "The DFT code, with our own scripts for the figures over directions", "known_error": "In our tests on 17 crystals with gaps over 1.5 eV in r²SCAN, a main entry was typically 15% from the one measured with infrared light and at worst 3 times it, in NaNO₂, and small entries were far rougher."}, "notes": ["The response has local fields but no excitons, and keeps r²SCAN's own gap, which is about 5.1 eV on its k-mesh, though a mesh can miss the band edges.", "d is half of χ⁽²⁾, in Voigt's notation with x along a, y along b and z normal to both. Symmetry, and Kleinman's at low frequency, gives the entries that aren't listed, and all change sign in the inverted crystal.", "A powder's d is Kurtz and Perry's root mean square over orientations, which ignores phase matching. The largest d is a size, without its sign.", "Miller's ratio is the powder's d over the cube of the mean linear susceptibility.", "The groups that contain hydrogen are held in one orientation here. In a real crystal such groups often turn or are disordered, which can average their share of the effect away.", "The remaining notes are on the crystal's structure and ground state.", "The gap in r²SCAN+rVV10 is typically 20 to 30% too narrow, by our tests."], "structure": {"cell": {"a": 10.377, "b": 10.303, "c": 7.541, "beta": 121.08}, "sites": [["K", "4a", 0.0027, 0.0634, 0.0018], ["H", "4a", 0.0326, 0.3095, 0.6596], ["H", "4a", 0.157, 0.4378, 0.6864], ["H", "4a", 0.1744, 0.3237, 0.2513], ["H", "4a", 0.2821, 0.0542, 0.7719], ["H", "4a", 0.3632, 0.2801, 0.7964], ["H", "4a", 0.3126, 0.104, 0.0829], ["H", "4a", 0.4237, 0.121, 0.325], ["C", "4a", 0.1488, 0.3436, 0.7464], ["C", "4a", 0.1865, 0.2313, 0.4896], ["C", "4a", 0.2026, 0.3565, 0.9753], ["C", "4a", 0.247, 0.2445, 0.7201], ["O", "4a", 0.1038, 0.142, 0.3868], ["O", "4a", 0.1055, 0.3313, 0.0279], ["O", "4a", 0.2263, 0.3273, 0.4145], ["O", "4a", 0.2367, 0.127, 0.8086], ["O", "4a", 0.3285, 0.082, 0.2189], ["O", "4a", 0.3352, 0.388, 0.0974]], "relaxed_in": "r²SCAN+rVV10", "starting_structure": "a measured one from the Crystallography Open Database"}, "values": {"powder_d_pm_per_V": 0.59, "largest_d_with_pump_and_harmonic_polarised_alike_pm_per_V": 1.22, "light_polarised_for_that_d": "at θ = 48° from z and φ = 180° from x", "d_pm_per_V": {"d33": 0.73, "d31": 0.64, "d11": -0.37, "d12": 0.17, "d32": -0.16, "d13": -0.13}, "refractive_indices_for_light_polarised": {"along b": 1.496, "at θ = 68° from z and φ = 0° from x": 1.511, "at θ = 22° from z and φ = 180° from x": 1.586}, "miller_ratio_pm_per_V": 0.243}, "ground_state": {"method": "r²SCAN+rVV10", "program": "dft", "energy_above_hull_meV_per_atom": 103, "magnetic_order": "none"}, "run_times": {"this_property": ["r²SCAN DFPT Raman tensors and χ⁽²⁾ with their ground state (36 atoms, 18 k-points, 3×3×3 k-mesh for the density and further k-points of its own for the field's response): 38 s on 16 vCPUs (AMD EPYC)."]}}